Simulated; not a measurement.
{"subject": "Segregation of Zn to the coincidence interface of Cu(111) with N-terminated TiN(111)", "series": ["Guests at the coincidence interface of Cu(111) with N-terminated TiN(111), in which the guest changes", "Zn at the interfaces of Cu (fcc), in which the other material or the faces that meet changes"], "method": "Plane-wave PAW r²SCAN, at a cutoff of 510 eV, with no spin–orbit coupling, zero-point energy or entropy. The periodic cell has 147 sites and one guest for every 0.66 nm² of the interface, 8.8 Å from its images. Its size is fixed, and its second interface, whose atoms are held, is 14.0 Å away across the Cu. The learned potential PET-MAD proposed forms at the interface from 19 starts. r²SCAN relaxed 4 of those forms, mostly the likeliest to be lowest. The perfect crystal, in a cell of 108 sites, was searched likewise. The starts had the guest both on sites and in holes, and an atom that it replaces goes to the perfect crystal. A guest beside a vacancy wasn't tried, and a large one may lie lower there. Nor was it tried on the sites of the TiN or inside that, where it may lie lower. Relaxations ran to 0.015 eV/Å, looser than the program's default, on 6 k-points with a Gaussian smearing of 0.25 eV. Each energy is a single point on 36 k-points, at a smearing of 0.15 eV, with a search for lower electronic states, extrapolated to no smearing. In those the program solves a few k-points and interpolates to the rest, which isn't its default, and the search's trials take a coarser mesh. The other cells' meshes are about as dense. The other methods are such single points on r²SCAN's lowest structures, scaled to their own volume of Cu: PBEsol (480 eV, lengths × 0.9964) and RPBE (480 eV, lengths × 1.0269). Neighbours are an element's atoms up to 1.25 times as far as its nearest. A segregation energy is a form's energy less that of the guest's lowest form in the perfect crystal, so a negative one means that the interface binds it. Whether the guest would dissolve or precipitate isn't tested.", "known_errors": "In our tests on 6 cases at interfaces, twice the area moved the lowest segregation energy by 0.04 eV on average (8% of the mean size, and at most 0.11 eV), and the change in the work of separation by 0.07 eV on average (8% of the mean size, and at most 0.18 eV). Harder searches on other potentials found a form over 0.05 eV lower, in the bulk or at the interface, in none of 20 random cases, and on the faces in 4 of 20. None of those tests had a compound wire or SiO2. ", "lab_check": "Too few measurements could be compared to pass or fail our segregation energies at interfaces. Against the only one, a loosely measured enthalpy at Al's interface with Al₂O₃, r²SCAN bound the guest too weakly, by 57% of the measured size.", "clean_interface": {"method": "r²SCAN", "surface_cells_of_wire_and_partner": [4, 3], "angle_between_their_shortest_lattice_vectors_deg": 30.0, "wire_strain_percent": 0, "partner_principal_strains_percent": [-2.4, -2.4], "wire_thickness_A": 14.0, "partner_thickness_A": 8.9, "wire_atoms_in_a_full_layer": 12, "wire_atoms_added_at_the_interface": 0, "wires_outer_layers": [{"atoms": 12, "spacing_from_the_partners_first_layer_A": 1.69}], "pairs_across_the_interface": {"Cu-N": {"shortest_A": 1.9, "within_2.44_A": {"pairs_per_nm2": 31.6, "mean_A": 2.13}}, "Cu-Ti": {"shortest_A": 2.81, "within_3.5_A": {"pairs_per_nm2": 27.1, "mean_A": 3.06}}}, "work_of_separation_J_m2": 2.07, "work_of_parting_one_layer_within_the_wire_J_m2": 3.47, "found_by": "learned potentials' searches over translations and the number of the wire's atoms, with the lowest forms relaxed in r²SCAN. The orientation and termination were chosen, and the interface was kept sharp."}, "in_the_perfect_crystal": [{"form": "in place of Cu", "r²SCAN": {"site_without_the_guest": {"neighbours": "12 Cu at a mean 2.53 Å", "Voronoi_volume_A3": 11.4}, "guest_to_neighbours_A": {"Cu": [2.54, 2.54, 2.54, 2.54, 2.54, 2.54, 2.54, 2.54, 2.54, 2.54, 2.54, 2.54]}, "guest_Voronoi_volume_A3": 11.6, "largest_move_of_the_host_A": 0.02, "guest_Bader_charge_e": 0.24}}], "at_the_interface": [{"form": "in place of Cu, 2.9 Å from the plane", "such_places_per_nm2": 13.55, "r²SCAN": {"site_without_the_guest": {"neighbours": "12 Cu at a mean 2.52 Å", "Voronoi_volume_A3": 11.4}, "guest_to_neighbours_A": {"Cu": [2.45, 2.52, 2.52, 2.53, 2.53, 2.54, 2.54, 2.55, 2.56, 2.56, 2.56, 2.58]}, "guest_Voronoi_volume_A3": 11.5, "largest_move_of_the_host_A": 0.02, "guest_Bader_charge_e": 0.26, "segregation_energy_eV": 0.0}}, {"form": "in place of Cu, 2.9 Å from the plane (the roomiest site)", "such_places_per_nm2": 4.52, "r²SCAN": {"site_without_the_guest": {"neighbours": "12 Cu at a mean 2.53 Å", "Voronoi_volume_A3": 11.5}, "guest_to_neighbours_A": {"Cu": [2.53, 2.53, 2.53, 2.53, 2.53, 2.53, 2.55, 2.55, 2.55, 2.57, 2.57, 2.57]}, "guest_Voronoi_volume_A3": 11.7, "largest_move_of_the_host_A": 0.02, "guest_Bader_charge_e": 0.26, "segregation_energy_eV": 0.0}}, {"form": "in place of Cu, 0.8 Å from the plane", "such_places_per_nm2": 13.55, "r²SCAN": {"site_without_the_guest": {"neighbours": "2 N at a mean 2.17 Å, 9 Cu at a mean 2.53 Å and 3 Ti at a mean 3.28 Å", "Voronoi_volume_A3": 10.9}, "guest_to_neighbours_A": {"N": [2.18, 2.19], "Cu": [2.52, 2.53, 2.54, 2.54, 2.55, 2.55, 2.55, 2.55, 2.55], "Ti": [2.88, 3.51, 3.52]}, "guest_Voronoi_volume_A3": 11.0, "largest_move_of_the_host_A": 0.05, "guest_Bader_charge_e": 0.6, "segregation_energy_eV": 0.01}}, {"form": "in place of Cu, 1.0 Å from the plane (the tightest site)", "such_places_per_nm2": 4.52, "r²SCAN": {"site_without_the_guest": {"neighbours": "1 N at a mean 1.90 Å and 9 Cu at a mean 2.50 Å", "Voronoi_volume_A3": 10.6}, "guest_to_neighbours_A": {"N": [1.93], "Cu": [2.44, 2.44, 2.44, 2.52, 2.52, 2.52, 2.57, 2.57, 2.58]}, "guest_Voronoi_volume_A3": 10.8, "largest_move_of_the_host_A": 0.03, "guest_Bader_charge_e": 0.45, "segregation_energy_eV": 0.07}}], "lowest_form": {"segregation_energy_eV": {"r²SCAN": 0.0, "PBEsol": -0.01, "RPBE": -0.01}, "agreement": "In r²SCAN, PBEsol and RPBE the value is within 0.05 eV of zero."}, "cohesion": {"method": "The cell is parted between its two materials by 13 Å of vacuum, with a dipole correction, and relaxed. The change in the work of separation is the guest's energy on the faces less that in its lowest form at the interface (Rice and Wang's measure), so a positive one strengthens it and a negative one embrittles it. This is ideal brittle parting, with no plasticity, and it matters only as far as the guest gathers there. r²SCAN relaxed 4 of the potential's forms on the faces. The two materials stay joined at the cell's second interface.", "lab_check": "This sort missed its lab check, of the sign of a guest's effect on adhesion. With the guest in the lowest form that counted on either face, r²SCAN (in some cases r²SCAN+rVV10) had the right sign in 12 of 13 cases where it lowers a measured adhesion, and in 6 of 11 where it raises one (3 of 11 before we found values on oxides' faces unsound, and stopped counting them). With the guest kept on the wire's face those were 9 of 13 and 9 of 11. Most of the measurements are loose, and a bare face can be far more reactive than a real one.", "with_the_guest_on_the_face_of_the_wire": {"form": "in place of Cu, 0.1 Å beyond the outermost plane of the face of Cu", "r²SCAN": {"site_without_the_guest": {"neighbours": "9 Cu at a mean 2.52 Å"}, "guest_to_neighbours_A": {"Cu": [2.54, 2.54, 2.54, 2.54, 2.54, 2.54, 2.63, 2.63, 2.63]}, "largest_move_of_the_host_A": 0.02, "guest_Bader_charge_e": 0.19, "change_in_work_function_eV": -0.01, "segregation_energy_eV": -0.24}, "change_in_work_of_separation_eV_per_guest": {"r²SCAN": -0.24, "PBEsol": -0.24, "RPBE": -0.19}}, "with_the_guest_on_the_face_of_the_other_material": {"form": "added, 1.1 Å beyond the outermost plane of the face of TiN", "r²SCAN": {"guest_to_neighbours_A": {"N": [1.97, 1.97, 1.97], "Ti": [2.7, 2.7, 2.7]}, "largest_move_of_the_host_A": 0.14, "guest_Bader_charge_e": 1.18, "change_in_work_function_eV": -2.25}}}, "structure": {"about": "The lowest form at the interface, relaxed in r²SCAN, in Å, from the guest outwards. The interface is normal to z.", "cell": [[7.585, 4.379, 0.0], [-7.585, 4.379, 0.0], [0.0, 0.0, 22.909]], "atoms": "Zn 0.00 0.00 0.00; Cu -1.29 -0.74 1.95; Cu 1.25 2.19 0.00; Cu 2.52 0.01 0.00; Cu 1.26 -2.20 0.05; Cu 1.26 0.73 -2.08; Cu -0.01 -1.47 -2.07; Cu -1.29 0.74 -2.07; Cu -1.28 2.20 0.05; Cu -0.03 1.45 2.11; Cu -2.56 0.01 0.00; Cu -1.29 -2.21 0.00; Cu 1.28 -0.74 2.11; Cu 2.51 -1.46 -2.06; Cu -0.02 2.91 -2.06; Cu -0.03 -2.90 2.10; Cu -2.55 -1.46 -2.06; Cu 2.50 1.48 2.10; Cu -2.55 1.48 2.10; N 1.25 0.72 3.70; N -1.27 -0.73 3.85; Cu 3.78 -0.73 1.95; Cu 1.25 3.65 1.95; Cu 3.78 2.19 0.04; Cu 3.78 0.73 -2.06; Cu 2.52 2.92 -2.06; Cu 1.25 -3.65 -2.06; Cu 1.25 -0.73 -4.13; Cu -0.02 1.46 -4.12; Cu -1.28 -0.73 -4.12; Cu -3.81 2.18 0.00; Cu -1.26 3.65 2.10; Cu -3.79 -0.74 2.10; Cu -3.81 0.73 -2.07; N 1.25 -2.20 3.71; N -1.28 2.18 3.71; Ti -0.43 0.73 4.79; Cu 2.51 1.46 -4.12; Cu 5.06 0.00 0.00; Cu -0.02 -2.93 -4.13; Cu -5.06 0.00 0.00; Cu -2.55 1.46 -4.13; Ti 2.09 -0.73 4.79; Ti -0.43 -2.20 4.79; N -3.80 0.73 3.70; N 3.78 -0.74 3.84; N 1.25 3.64 3.84; Cu 5.03 1.44 2.10; Cu 3.78 -0.73 -4.12; Cu 5.04 -1.46 -2.05; Cu 1.25 3.64 -4.12; Cu 2.51 -2.92 -4.12; Cu -3.81 -0.73 -4.12; Ti 2.10 2.18 4.79; Ti -2.97 -0.73 4.79; Cu -5.08 1.44 2.10; N 3.78 2.18 3.71; Ti -0.44 3.65 4.79; Ti -2.96 2.18 4.79; N 0.41 -0.73 6.11; Cu -0.01 0.00 -6.19; N 0.41 2.18 6.11; N -2.12 0.73 6.11; Cu 1.25 -2.19 -6.17; Cu -1.28 2.19 -6.17; Cu 5.04 1.46 -4.12; Cu 6.31 0.72 -2.07; Cu 2.51 0.00 -6.19; Cu 1.25 2.18 -6.19; Cu -1.28 -2.20 -6.19; Cu -2.55 0.00 -6.19; Ti 4.63 0.73 4.79; N 2.94 0.73 6.11; N -2.12 -2.20 6.11; N 2.94 -2.20 6.11; N 0.41 -3.65 6.11; Ti -5.49 0.73 4.79; N 6.31 0.73 3.70; Ti 1.25 0.73 7.34; Ti -1.28 -0.73 7.34; Cu 3.78 2.19 -6.17; Cu 7.57 0.01 0.00; Cu 6.30 -0.73 -4.12; Cu 3.77 -2.20 -6.19; N -4.65 -0.73 6.11; Ti 1.25 -2.19 7.34; Ti -1.28 2.19 7.34; Cu 5.04 0.00 -6.19; Cu -5.07 0.00 -6.19; N 5.47 -0.73 6.11; Ti 3.78 -0.73 7.34; Ti 1.25 3.65 7.34; Ti -3.81 0.73 7.34; Cu -1.27 0.74 -8.24; Cu -0.01 -1.47 -8.24; Cu 1.25 0.73 -8.28; Ti 3.78 2.19 7.34; N -0.43 0.73 8.57; Cu 2.50 -1.46 -8.24; Cu -0.03 2.91 -8.24; Cu -2.56 -1.46 -8.24; N 2.09 -0.73 8.56; N -0.43 -2.19 8.56; N 2.10 2.18 8.57; Cu 2.52 2.90 -8.24; N -2.96 -0.73 8.56; Cu 1.25 -3.64 -8.24; Cu 3.78 0.74 -8.24; Cu -2.54 2.90 -8.24; Cu -3.81 0.73 -8.28; N -0.44 3.65 8.56; N -2.96 2.18 8.57; Ti 6.31 0.73 7.34; N 4.62 0.73 8.57; Cu 7.57 0.00 -6.19; Ti 0.41 -0.73 9.89; Ti 0.40 2.18 9.89; Ti -2.12 0.73 9.89; N -5.49 0.73 8.57; Cu -1.28 -0.73 -10.18; Ti 2.93 0.73 9.89; Ti -2.12 -2.20 9.89; Cu 1.23 -0.73 -10.33; Cu 6.31 0.72 -8.28; Cu 0.00 1.48 -10.33; Ti 2.93 -2.20 9.89; Ti 0.40 -3.65 9.89; Cu 2.52 1.43 -10.33; Cu -2.53 1.43 -10.33; Cu 0.00 -2.94 -10.33; Cu 3.78 -0.73 -10.18; Cu 1.25 3.65 -10.18; N -1.28 -0.73 10.83; Ti -4.64 -0.73 9.89; Cu 2.53 -2.90 -10.33; Cu -2.53 -2.90 -10.33; Cu -3.83 -0.73 -10.33; N 1.25 0.73 10.96; N 1.25 -2.19 10.97; N -1.28 2.19 10.97; Ti 5.47 -0.73 9.89; N 3.78 -0.73 10.83; N 1.25 3.65 10.83; N -3.81 0.73 10.96; N 3.78 2.19 10.97; Cu 6.28 -0.73 -10.33; N 6.31 0.73 10.96"}, "run_times": ["relaxations with the learned potential PET-MAD, which propose the guest's sites, 3 runs (108 to 147 atoms): 167 to 216 s each on 16 vCPUs (AMD EPYC).", "r²SCAN relaxation, 10 runs (108 to 147 atoms): 95 to 782 s each on 8 vCPUs (AMD EPYC, Intel Xeon).", "r²SCAN single point, with a search for lower electronic states, in the DFT code, 2 runs (108 atoms): 36 s each on one H200.", "PBEsol stresses of the perfect crystal, for its lattice, in the DFT code (1 atoms): 4 s on 16 vCPUs (AMD EPYC).", "PBEsol single point, with a search for lower electronic states, in the DFT code, 3 runs (108 to 147 atoms): 22 to 31 s each on one H200.", "RPBE stresses of the perfect crystal, for its lattice, in the DFT code (1 atoms): 5 s on 16 vCPUs (AMD EPYC).", "RPBE single point, with a search for lower electronic states, in the DFT code, 3 runs (108 to 147 atoms): 23 to 37 s each on one H200.", "RPBE single point, with a search for lower electronic states, in the DFT code (108 atoms): 30 s on one H100.", "r²SCAN single point, with a search for lower electronic states, in the DFT code, 2 runs (147 atoms): 46 to 67 s each on one H100.", "r²SCAN single point, with a search for lower electronic states, in the DFT code, 7 runs (147 to 148 atoms): 758 to 4,953 s each on 16 vCPUs (AMD EPYC, AMD EPYC 9755, Intel Xeon).", "PBEsol single point, with a search for lower electronic states, in the DFT code, 4 runs (147 to 148 atoms): 776 to 2,415 s each on 16 vCPUs (AMD EPYC 9755, Intel Xeon, Intel Xeon 6975P-C).", "RPBE single point, with a search for lower electronic states, in the DFT code, 4 runs (147 to 148 atoms): 1,167 to 2,041 s each on 16 vCPUs (AMD EPYC 9755, Intel Xeon).", "r²SCAN relaxation (147 atoms): 27 s on one H100.", "r²SCAN relaxation, 5 runs (147 to 148 atoms): 294 to 1,232 s each on 16 vCPUs (AMD EPYC, AMD EPYC 9R45, Intel Xeon).", "PBEsol single point, with a search for lower electronic states, in the DFT code (147 atoms): 39 s on one H100."]}